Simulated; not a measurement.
{"formula": "Y2Mg2Pd3", "space_group": "C2/m", "property": "relaxed structure and formation energy", "method": {"name": "r²SCAN", "program": "dft", "known_error": "On alloys and other crystals with few anions or none in our tests, it missed measured formation enthalpies by 0.05 eV per atom and volumes by 1.5% on average. Its competing phases and elements may have used any of our builds. Put on one zero, their energies agreed within 0.13 meV per atom in nine of ten, but about one magnetic run in fifty ended in another state."}, "notes": ["A learned potential took the relaxation's first steps, and DFT finished it. No distortion of lower symmetry was looked for, except any that an order of spins or orbitals brings, so the crystal may be unstable against one.", "The hull is built from a list of measured and predicted phases of these elements, in the same method. Most of those were relaxed by a learned potential and then loosely by DFT, which in a few left the potential's cell as it was.", "In our tests the cohesive energies of 22 transition metals missed by 0.4 eV per atom on average, and a compound carries its elements' errors in proportion.", "The states at the Fermi level are averaged over about 0.1 eV.", "A label such as Pd1 counts that element's sites, in the structure's order.", "The formation energy is relative to hcp Y (ferromagnetic in r²SCAN, unlike the real metal; the moments lower that metal by about 40 meV per Y atom), hcp Mg and fcc Pd (ferromagnetic in r²SCAN, unlike the real metal; the moments lower that metal by about 10 meV per Pd atom).", "Our list of phases has no other structure of this formula, so none was compared."], "values": {"formation_energy_eV_per_atom": -0.712, "energy_above_hull_meV_per_atom": 51, "cohesive_energy_eV_per_atom": 4.14, "band_gap_eV": 0.0, "states_at_fermi_level_per_eV_per_atom": 0.59, "unenhanced_sommerfeld_coefficient_mJ_per_K2_per_mol_of_atoms": 1.39, "density_g_per_cm3": 6.2, "volume_Å3_per_atom": 20.88, "magnetic_order": "none", "dimensions_of_bonding": 3, "is_polar": false, "nearest_neighbours_Å": {"Mg–Pd": 2.69, "Y–Pd": 2.84, "Pd–Pd": 2.95}, "neighbours": {"Y": "7 Pd (6 at 2.84 to 2.97 and 1 at 3.48 Å), 5 Mg (1 at 3.32, 2 at 3.41 and 2 at 3.62 Å) and 2 Y at 3.67 Å", "Mg": "4 Pd (2 at 2.69, 1 at 2.70 and 1 at 2.98 Å), 3 Mg (1 at 3.09 and 2 at 3.12 Å) and 5 Y (1 at 3.32, 2 at 3.41 and 2 at 3.62 Å)", "Pd1": "4 Pd at 2.95 Å, 6 Y (4 at 2.97 and 2 at 3.48 Å) and 2 Mg at 2.98 Å", "Pd2": "3 Mg (2 at 2.69 and 1 at 2.70 Å), 4 Y (1 at 2.84, 1 at 2.91 and 2 at 2.95 Å) and 2 Pd at 2.95 Å"}, "lowest_mixture_of_other_formulas": [{"formula": "YMgPd", "space_group": "P-62m", "share_of_atoms": 0.429, "formation_energy_eV_per_atom": -0.688, "structure_is_from": "the Materials Project"}, {"formula": "MgPd", "space_group": "Pm-3m", "share_of_atoms": 0.286, "formation_energy_eV_per_atom": -0.717, "structure_is_from": "the Materials Project"}, {"formula": "YPd", "space_group": "Cmcm", "share_of_atoms": 0.286, "formation_energy_eV_per_atom": -0.921, "structure_is_from": "the Materials Project"}], "energy_above_that_mixture_meV_per_atom": 51}, "structure": {"cell": {"a": 9.759, "b": 4.293, "c": 7.281, "beta": 106.55}, "sites": [["Y", "4i", 0.3713, 0, 0.1782], ["Mg", "4i", 0.1316, 0, 0.4224], ["Pd", "2a", 0, 0, 0], ["Pd", "4i", 0.3224, 0, 0.7739]], "relaxed_in": "r²SCAN", "before_relaxation": {"source": "a calculated one from the Alexandria database", "space_group": "C2/m", "cell": {"a": 9.765, "b": 4.341, "c": 7.329, "beta": 106.71}, "sites": [["Y", "4i", 0.3704, 0, 0.1777], ["Mg", "4i", 0.1303, 0, 0.4209], ["Pd", "2a", 0, 0, 0], ["Pd", "4i", 0.3213, 0, 0.7727]]}}, "notes_on_the_results": {"notes": ["No lower state came from starting with parallel or opposed spins."]}, "run_times": {"relaxation_and_ground_state": ["The learned potential PET-MAD, first guess at the structure, which DFT may not use (7 atoms): 16 s on 4 vCPUs (AMD EPYC).", "r²SCAN single point, 9 runs (7 atoms): from 10 s (240 k-points, light settings) to 21 s (240 k-points, spin-polarised, light settings) on 4 vCPUs (AMD EPYC), summing to 2.3 min.", "r²SCAN single point, 4 runs (14 atoms, 120 k-points, spin-polarised, light settings): 12 to 19 s each on 16 vCPUs (AMD EPYC), summing to 57 s.", "r²SCAN relaxation (7 atoms, 288 k-points, 6 steps): 15 s on 16 vCPUs (AMD EPYC).", "r²SCAN single point with band energies (7 atoms, 384 k-points, bands at 418 k-points): 8 s on 16 vCPUs (AMD EPYC).", "Together these used 31 vCPU-minutes."]}}